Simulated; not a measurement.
{"formula": "Y12Ni6Ga", "space_group": "Im-3", "property": "Bader charges", "method": {"name": "r²SCAN, with Bader's analysis of the density", "program": "our DFT code", "known_error": "In our tests on over 100 crystals, our DFT code's and VASP's mean charges of an element differed by 0.01 e in the median, and by about 0.3 e at most, in perchlorates, where our DFT code's match a calculation with all the electrons."}, "notes": ["A Bader charge is not an oxidation state: in a salt it's usually smaller, and in an alloy it also counts how the atoms share the space.", "Our own script averages the atoms' charges, and gives any maximum of the density on a bond between two like atoms of a non-metal or metalloid to those atoms.", "Electrons between the atoms, as in an electride, count as an atom's unless the density has a maximum there."], "caution": "The crystal's structure or ground state is in some doubt; see the notes after the results.", "structure": {"cell": {"a": 9.674}, "sites": [["Y", "24g", 0, 0.1877, 0.3014], ["Ni", "12e", 0.1212, 0, 0.5], ["Ga", "2a", 0, 0, 0]], "relaxed_in": "r²SCAN", "starting_structure": "a calculated one from the Alexandria database"}, "values": {"mean_charges_e": {"Y": 1.24, "Ni": -1.84, "Ga": -2.44}, "mean_basin_volumes_Å3": {"Y": 20.1, "Ni": 25.7, "Ga": 43.1}, "electrons_outside_the_atoms_per_formula_unit": 1.37}, "ground_state": {"method": "r²SCAN", "program": "our DFT code", "energy_above_hull_meV_per_atom": 6, "magnetic_order": "ferromagnetic", "kind_of_order_is_decided_in_this_method": false}, "notes_on_the_results": {"notes": ["The density has maxima away from the nuclei, whose 1.37 electrons per formula unit belong to no atom.", "The basins leave out 3% of the cell, where the density is under 0.001 electrons per bohr³ or belongs to no atom.", "The remaining notes are on the crystal's structure and ground state.", "The magnetic order is undecided, since the lowest states are too close to rank with confidence. DFT often gives a metal weak moments that the real one lacks, so this one's may not be real."]}, "run_times": {"this_property": ["Our DFT code, r²SCAN single point with Bader charges (19 atoms, 6×6×6 k-mesh, spin-polarised): 55 s on 16 vCPUs (Intel Xeon)."]}}